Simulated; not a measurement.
{"material": "amorphous SiO₂/largely crystalline HfO₂ with an oxide layer of 50% Ra and 50% Zr", "family": "dipole layers between amorphous silica and largely crystalline hafnia", "design": {"dopant": "Zr", "codopant": "Ra", "share": 50}, "added_cations_1e14_per_cm2": {"Ra": 3.63, "Zr": 3.63}, "method": "Learned potentials made this structure. NEP89 quenched the two films, and PET-MAD relaxed them, and then, with every mass set to 25 u, melted the middle of the stack at 5000 K, held it at 3200 K for 4.5 ps, cooled it to 1400 K in 9 ps and then to 100 K, and relaxed it. r²SCAN at 500 eV (PAW, Γ point, dipole correction) then relaxed it for up to 12 steps, towards 0.12 eV/Å. Atoms tagged 0 stayed where the potentials put them, and those tagged 2 moved as one body. The undoped stacks' and crystalline oxides' values were calculated beforehand in the DFT code, with the same PAW files. A threshold shift is the vacuum step of a blank, which is the same stack with a layer of HfO₂, less this stack's.", "check_against_measurements": "This method missed its check: for six elements, differences between mean shifts were 0.32 V off, where 0.25 was allowed and predicting no change gives 0.44. That supports a large change's direction, and not its size. The other quantities are unchecked. No measured shift was compared for Ra. No measured shift was compared for Zr.", "limits": "There is no silicon channel, gate metal or fixed charge, and the layer was put at the interface by hand. The potentials have no explicit long-range electrostatics. PET-MAD's energies favour large dipoles more than r²SCAN's do, so it probably exaggerates differences between layers. The slab's free faces can set its gap. The melt's height is fixed by an assumed volume for each oxide, which the added thickness mostly repeats.", "note": "This is one small glass. Its step scatters from glass to glass by 0.6 to 1.2 V, depending on the layer, so only the mean of many is a prediction. A state's shares are as the DFT code divides it among the atoms, and another division would give other shares.", "zero_of_the_shifts": "The blank only adds HfO₂ to HfO₂, which should shift nothing, yet its vacuum step lies 0.26 ± 0.05 V from that of the stack with no layer, for an unknown cause. So the zero of these shifts is unsure by about that much, and those from the blank were mostly more negative than the measured ones.", "threshold_shift_of_all_cells_V": {"mean": -0.737, "standard_error": 0.071, "cells": 128, "mean_from_the_stack_with_no_layer": -0.472}, "r2SCAN": {"vacuum_step_hafnia_less_silica_eV": -1.209, "slab_gap_eV": 3.86, "highest_filled_state_shares": {"O": 0.94, "Si": 0.04, "Hf": 0.0, "Ra": 0.01, "Zr": 0.01}, "lowest_empty_state_shares": {"O": 0.38, "Si": 0.0, "Hf": 0.53, "Ra": 0.0, "Zr": 0.08}, "threshold_shift_V": -0.568, "largest_force_left_eV_per_angstrom": 0.515, "dopants": {"Ra": {"effective_coordination_number": 6.2, "oxygen_bond_angstrom": 2.792, "share_of_its_oxygens_on_Si": 0.5, "share_of_its_oxygens_on_Hf": 0.5}, "Zr": {"effective_coordination_number": 4.55, "oxygen_bond_angstrom": 2.038, "share_of_its_oxygens_on_Si": 0.59, "share_of_its_oxygens_on_Hf": 0.35}}, "Si_O_Si_bridges": 40, "oxygens_on_one_Si": 16, "O_O_bonds": 0}, "structure_from_the_learned_potentials": {"cell_angstrom": [10.5, 10.5, 30.0], "elements": "O O Si O Si Si Si O O O O Si O O O O O O O Si O Si O Si O Si Si O O Si O Si O O O O O Si O O Si O Si Si O O Si O O O O Si Si O O O Si O Si O O O O O O O O Si O Si Si O O O O O Hf O O Hf Hf Hf O O Hf O O O O O Hf O O Hf Hf Hf Hf O O O O O Hf O Hf O O O Hf O O O O O O O Hf Hf Hf Hf Hf O Hf Hf O O O O O O Hf O O Hf O O O Hf O O Hf O O O O Ra O O O Ra O O O Ra O O O Ra O Zr Zr Zr O Zr", "tags": "10101110010010010110101010010010010000111011101000000100111001110110001011212111111121122221121212111121122121122222111111212111111121111221111111111111111111111111", "positions_angstrom": [[3.519, 1.29, 9.941], [4.858, 1.587, 7.611], [4.834, 6.651, 9.507], [4.294, 5.002, 6.689], [0.339, 4.64, 11.522], [3.012, 0.402, 11.191], [3.84, 2.392, 13.205], [9.667, 4.363, 6.094], [8.791, 8.791, 8.237], [3.597, 9.419, 10.987], [9.619, 6.216, 7.757], [8.195, 3.984, 6.714], [4.033, 5.768, 10.594], [8.882, 0.385, 5.142], [7.023, 5.058, 6.358], [9.863, 4.104, 10.357], [2.601, 3.229, 5.878], [4.004, 0.929, 12.414], [7.621, 2.682, 10.51], [2.325, 1.642, 5.978], [10.399, 6.087, 12.101], [7.65, 1.052, 5.988], [5.6, 1.288, 18.378], [9.894, 7.629, 8.493], [8.174, 7.543, 11.753], [5.708, 5.776, 6.946], [1.197, 8.036, 6.218], [6.339, 5.853, 12.736], [0.794, 8.129, 7.815], [0.125, 5.529, 6.663], [5.899, 7.475, 10.548], [8.999, 10.402, 8.243], [2.305, 1.253, 7.582], [0.159, 3.207, 15.462], [0.942, 1.291, 5.236], [7.701, 0.554, 7.54], [5.988, 5.991, 8.534], [3.509, 1.893, 8.488], [6.887, 0.258, 11.064], [10.298, 8.614, 12.74], [3.18, 4.884, 11.711], [0.524, 9.231, 5.365], [0.553, 9.308, 14.066], [4.143, 0.59, 18.643], [0.256, 3.675, 12.809], [8.339, 3.732, 8.311], [9.82, 7.514, 11.653], [3.242, 3.494, 8.498], [4.696, 9.592, 7.054], [5.389, 7.23, 6.284], [7.774, 2.646, 5.935], [4.857, 0.524, 6.353], [4.173, 8.086, 6.962], [7.586, 5.318, 10.432], [3.883, 7.493, 8.456], [3.593, 0.827, 5.369], [8.334, 3.997, 9.878], [5.798, 8.958, 13.297], [6.99, 6.435, 11.451], [1.544, 5.079, 7.323], [6.196, 0.616, 5.455], [9.089, 1.428, 12.162], [1.483, 0.759, 11.522], [10.173, 7.629, 10.086], [0.556, 6.672, 5.597], [9.142, 0.52, 9.719], [2.675, 5.356, 13.181], [10.387, 0.167, 5.722], [2.803, 8.039, 6.101], [2.924, 4.26, 7.093], [8.189, 1.176, 10.854], [10.269, 0.291, 7.333], [5.105, 2.715, 21.569], [8.552, 1.017, 22.061], [6.139, 4.468, 23.034], [0.75, 0.924, 20.658], [1.864, 6.214, 24.011], [5.099, 6.234, 21.576], [3.042, 4.446, 16.165], [1.568, 6.216, 20.335], [9.085, 4.542, 16.083], [3.608, 7.972, 18.303], [2.342, 2.992, 18.402], [8.485, 7.932, 22.041], [9.549, 0.966, 23.789], [7.795, 2.948, 16.269], [10.159, 2.693, 19.37], [6.138, 0.967, 23.041], [8.335, 2.715, 24.135], [3.194, 7.966, 23.972], [7.027, 6.22, 22.416], [2.095, 9.517, 13.932], [3.177, 0.518, 17.39], [1.864, 9.711, 24.014], [4.138, 7.966, 22.163], [7.028, 2.717, 22.416], [1.659, 2.761, 20.238], [8.333, 6.21, 24.131], [7.624, 6.084, 20.349], [4.834, 9.529, 18.749], [10.085, 6.263, 19.38], [9.96, 9.647, 19.495], [9.551, 4.466, 23.776], [4.888, 6.488, 18.201], [7.109, 2.708, 18.12], [3.19, 0.964, 23.962], [0.113, 2.708, 23.072], [0.455, 5.732, 15.977], [7.028, 9.718, 22.419], [8.538, 4.422, 22.046], [2.619, 6.223, 22.163], [8.333, 9.712, 24.142], [0.112, 6.213, 23.075], [0.112, 9.712, 23.084], [6.137, 7.968, 23.043], [0.824, 4.461, 24.849], [4.139, 4.475, 22.106], [4.152, 0.966, 22.139], [6.875, 9.836, 18.245], [9.229, 4.424, 20.114], [3.597, 4.554, 18.088], [5.624, 4.108, 18.222], [9.55, 7.966, 23.784], [9.039, 7.925, 20.094], [3.192, 4.468, 23.961], [0.549, 7.903, 20.994], [2.642, 2.677, 22.108], [2.594, 9.742, 22.127], [8.229, 0.892, 18.252], [8.302, 4.417, 18.32], [6.85, 5.996, 18.352], [5.072, 9.711, 21.629], [0.824, 0.966, 24.858], [9.164, 0.965, 20.122], [6.573, 9.488, 16.405], [4.916, 2.337, 14.351], [7.641, 6.055, 16.59], [1.863, 2.713, 24.009], [0.823, 7.96, 24.856], [7.665, 7.959, 18.529], [1.452, 9.527, 20.328], [3.199, 4.577, 20.223], [7.701, 2.702, 20.276], [0.673, 4.46, 20.848], [2.232, 6.201, 18.367], [0.637, 1.158, 16.912], [3.095, 7.941, 20.291], [4.052, 3.522, 12.022], [8.626, 5.09, 14.366], [4.282, 10.182, 15.098], [0.069, 8.509, 15.433], [7.578, 9.819, 20.423], [1.811, 4.598, 10.87], [7.78, 7.737, 14.698], [3.37, 0.898, 20.057], [2.318, 2.449, 13.83], [1.618, 8.809, 18.375], [7.108, 3.338, 13.448], [10.351, 0.292, 14.306], [5.543, 9.383, 11.53], [1.679, 4.421, 14.786], [0.442, 1.647, 12.95], [2.968, 7.829, 16.363], [1.133, 7.439, 16.785]]}, "structure_after_r2SCAN": {"cell_angstrom": [10.5, 10.5, 30.0], "elements": "O O Si O Si Si Si O O O O Si O O O O O O O Si O Si O Si O Si Si O O Si O Si O O O O O Si O O Si O Si Si O O Si O O O O Si Si O O O Si O Si O O O O O O O O Si O Si Si O O O O O Hf O O Hf Hf Hf O O Hf O O O O O Hf O O Hf Hf Hf Hf O O O O O Hf O Hf O O O Hf O O O O O O O Hf Hf Hf Hf Hf O Hf Hf O O O O O O Hf O O Hf O O O Hf O O Hf O O O O Ra O O O Ra O O O Ra O O O Ra O Zr Zr Zr O Zr", "tags": "10101110010010010110101010010010010000111011101000000100111001110110001011212111111121122221121212111121122121122222111111212111111121111221111111111111111111111111", "positions_angstrom": [[3.454, 1.263, 9.928], [4.858, 1.587, 7.611], [4.866, 6.671, 9.521], [4.294, 5.002, 6.689], [0.489, 4.547, 11.469], [2.984, 0.265, 11.129], [4.021, 2.175, 13.09], [9.667, 4.363, 6.094], [8.791, 8.791, 8.237], [3.576, 9.306, 10.826], [9.619, 6.216, 7.757], [8.195, 3.984, 6.714], [4.165, 5.721, 10.618], [8.882, 0.385, 5.142], [7.023, 5.058, 6.358], [9.987, 4.074, 10.286], [2.601, 3.229, 5.878], [4.131, 0.718, 12.277], [7.781, 2.651, 10.563], [2.325, 1.642, 5.978], [10.524, 5.992, 12.02], [7.65, 1.052, 5.988], [5.885, 0.874, 18.261], [9.894, 7.629, 8.493], [8.297, 7.49, 11.717], [5.708, 5.776, 6.946], [1.197, 8.036, 6.218], [6.436, 5.897, 12.719], [0.794, 8.129, 7.815], [0.125, 5.529, 6.663], [5.97, 7.491, 10.518], [8.999, 10.402, 8.243], [2.305, 1.253, 7.582], [0.398, 2.761, 15.214], [0.942, 1.291, 5.236], [7.701, 0.554, 7.54], [5.988, 5.991, 8.534], [3.509, 1.893, 8.488], [6.978, 0.239, 11.073], [10.439, 8.466, 12.748], [3.34, 4.755, 11.692], [0.524, 9.231, 5.365], [0.843, 9.011, 14.047], [4.562, 0.058, 18.737], [0.469, 3.571, 12.732], [8.339, 3.732, 8.311], [9.934, 7.426, 11.628], [3.242, 3.494, 8.498], [4.696, 9.592, 7.054], [5.389, 7.23, 6.284], [7.774, 2.646, 5.935], [4.857, 0.524, 6.353], [4.173, 8.086, 6.962], [7.654, 5.281, 10.438], [3.883, 7.493, 8.456], [3.593, 0.827, 5.369], [8.434, 3.975, 9.885], [5.925, 8.874, 13.188], [7.064, 6.457, 11.41], [1.544, 5.079, 7.323], [6.196, 0.616, 5.455], [9.17, 1.308, 12.264], [1.52, 0.643, 11.649], [10.247, 7.623, 10.061], [0.556, 6.672, 5.597], [9.21, 0.504, 9.717], [2.884, 5.169, 13.194], [10.387, 0.167, 5.722], [2.803, 8.039, 6.101], [2.924, 4.26, 7.093], [8.308, 1.123, 10.916], [10.269, 0.291, 7.333], [5.468, 2.312, 21.554], [8.93, 0.612, 22.031], [6.5, 4.055, 22.999], [1.125, 0.514, 20.591], [2.225, 5.801, 23.976], [5.454, 5.822, 21.542], [3.331, 4.093, 16.111], [1.928, 5.808, 20.266], [9.331, 4.187, 15.968], [3.916, 7.687, 18.2], [2.759, 2.516, 18.339], [8.839, 7.52, 22.01], [9.91, 0.552, 23.754], [8.041, 2.589, 16.19], [10.524, 2.284, 19.321], [6.498, 0.554, 23.006], [8.696, 2.302, 24.1], [3.555, 7.553, 23.937], [7.388, 5.807, 22.381], [2.388, 9.097, 13.852], [3.473, -0.421, 17.646], [2.225, 9.298, 23.979], [4.484, 7.555, 22.118], [7.388, 2.304, 22.381], [2.039, 2.351, 20.175], [8.694, 5.797, 24.096], [7.973, 5.682, 20.316], [5.32, 9.057, 18.946], [10.44, 5.841, 19.343], [10.287, 9.243, 19.497], [9.912, 4.053, 23.741], [5.223, 6.187, 18.121], [7.416, 2.312, 18.028], [3.551, 0.551, 23.927], [0.474, 2.295, 23.038], [0.719, 5.276, 15.996], [7.388, 9.305, 22.384], [8.911, 4.018, 22.008], [2.972, 5.812, 22.119], [8.694, 9.299, 24.107], [0.473, 5.8, 23.04], [0.472, 9.298, 23.049], [6.498, 7.554, 23.008], [1.185, 4.048, 24.814], [4.489, 4.065, 22.064], [4.521, 0.563, 22.131], [7.234, 9.411, 18.221], [9.576, 4.008, 20.056], [3.929, 4.172, 18.015], [5.952, 3.745, 18.156], [9.91, 7.553, 23.75], [9.396, 7.489, 20.058], [3.553, 4.054, 23.926], [0.877, 7.47, 20.996], [2.992, 2.272, 22.076], [2.936, 9.314, 22.097], [8.574, 0.505, 18.206], [8.626, 3.998, 18.278], [7.158, 5.615, 18.292], [5.422, 9.3, 21.651], [1.185, 0.553, 24.823], [9.51, 0.572, 20.084], [6.777, 9.107, 16.426], [5.114, 2.076, 14.213], [7.949, 5.678, 16.553], [2.224, 2.3, 23.974], [1.184, 7.547, 24.821], [8.058, 7.558, 18.488], [1.767, 9.083, 20.308], [3.553, 4.153, 20.172], [8.051, 2.286, 20.256], [1.036, 4.047, 20.785], [2.604, 5.782, 18.322], [0.875, 0.72, 16.935], [3.426, 7.564, 20.227], [4.212, 3.367, 11.947], [8.911, 4.813, 14.286], [4.518, 9.973, 15.091], [0.378, 8.148, 15.4], [7.925, 9.441, 20.412], [1.971, 4.539, 10.834], [7.911, 7.473, 14.611], [3.799, 0.522, 20.097], [2.531, 2.239, 13.752], [1.804, 8.24, 18.386], [7.112, 3.367, 13.283], [10.718, 0.004, 14.393], [5.53, 9.45, 11.505], [1.947, 4.11, 14.724], [0.495, 1.563, 13.139], [3.226, 7.446, 16.299], [1.407, 7.037, 16.742]]}, "run_times": ["melt and quench of 2 cells with the learned potential PET-MAD, 64 runs (164 atoms): 1,951 to 5,797 s each on 4 vCPUs (AMD EPYC, Intel Xeon).", "r²SCAN relaxation, 128 runs (164 atoms): 260 to 1,866 s each on 16 vCPUs (AMD EPYC, Intel Xeon).", "HSE06 single point, 4 runs (164 atoms): 632 to 1,075 s each on 16 vCPUs (AMD EPYC, Intel Xeon)."]}